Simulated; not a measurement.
{"formula": "K6SrO4", "space_group": "P6_3mc", "property": "electric field gradients and quadrupole couplings", "method": {"name": "r²SCAN", "program": "dft", "known_error": "In our tests on 74 crystals, 83 quadrupole couplings of various elements lay typically 10% from the measured ones, and within 25% four times in five, though small ones can be far off."}, "notes": ["The gradients are for atoms at rest. Vzz is the tensor's principal value of largest size. A coupling is the size of eQVzz/h, for the isotope's tabulated quadrupole moment Q (Stone, IAEA, INDC(NDS)-0833, 2021). A site's number counts its element's sites in the structure's order.", "The remaining notes are on the crystal's structure and ground state.", "The gap in r²SCAN is typically 20 to 30% too narrow, by our tests."], "caution": "Some of these results are doubtful; see the notes after them.", "structure": {"cell": {"a": 8.909, "c": 6.697}, "sites": [["K", "6c", 0.138, 0.862, 0], ["K", "6c", 0.4626, 0.5374, 0.3219], ["Sr", "2b", "1/3", "2/3", 0.7222], ["O", "2b", "1/3", "2/3", 0.0727], ["O", "6c", 0.1876, 0.8124, 0.604]], "relaxed_in": "r²SCAN", "starting_structure": "a guess, made by putting other elements into another crystal's structure, and relaxing or resizing it with learned potentials"}, "values": {"sites": {"K1": {"Vzz_1e21_V_per_m2": 4.06, "asymmetry": 0.86, "Vzz_axis": "at 83° to its shortest bond (to O)", "isotope": "39K", "quadrupole_coupling_size_MHz": 5.93, "highest_NQR_line_MHz": 3.31}, "K2": {"Vzz_1e21_V_per_m2": -1.19, "asymmetry": 0.64, "Vzz_axis": "at 33° to its shortest bond (to O)", "isotope": "39K", "quadrupole_coupling_size_MHz": 1.74, "highest_NQR_line_MHz": 0.929}, "Sr": {"Vzz_1e21_V_per_m2": 0.044, "asymmetry": 0.0, "isotope": "87Sr", "quadrupole_coupling_size_MHz": 0.322, "highest_NQR_line_MHz": 0.054}, "O1": {"Vzz_1e21_V_per_m2": -3.19, "asymmetry": 0.0, "isotope": "17O", "quadrupole_coupling_size_MHz": 1.98, "highest_NQR_line_MHz": 0.593}, "O2": {"Vzz_1e21_V_per_m2": -2.14, "asymmetry": 0.05, "isotope": "17O", "quadrupole_coupling_size_MHz": 1.32, "highest_NQR_line_MHz": 0.397}}}, "ground_state": {"method": "r²SCAN", "program": "dft", "energy_above_hull_meV_per_atom": 30, "magnetic_order": "none"}, "notes_on_the_results": {"notes": ["Where the asymmetry is near 1, Vzz's sign and axis say little."]}, "run_times": {"this_property": ["r²SCAN single point with electric field gradients (22 atoms, 150 k-points): 38 s on 4 vCPUs (Intel Xeon)."]}}